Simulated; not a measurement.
{"formula": "C15H12N2O4", "space_group": "P-1", "property": "band gap", "method": {"name": "HSE06, without phonons or spin–orbit coupling, but for the values that name the coupling", "program": "dft", "known_error": ""}, "notes": ["Coordinates of k are in the reciprocal axes of the conventional cell."], "values": {"band_gap_eV": 2.79, "gap_type": "direct", "valence_top_at": "zone-boundary point k = (0.5, 0.5, 0.5)", "conduction_bottom_at": "zone-boundary point k = (0.5, 0.5, 0.5)", "least_direct_gap_eV": 2.79, "band_gap_with_spin_orbit_eV": 2.79}, "structure": {"cell": {"a": 6.064, "b": 9.626, "c": 11.602, "alpha": 77.34, "beta": 73.21, "gamma": 79.47}, "sites": [["C", "2i", -0.0111, 0.1957, 0.4205], ["C", "2i", 0.0231, 0.9605, 0.8413], ["C", "2i", 0.0777, 0.0606, 0.2598], ["C", "2i", 0.1113, 0.6502, 0.4299], ["C", "2i", 0.0923, 0.2931, 0.6055], ["C", "2i", 0.1648, 0.699, 0.5212], ["C", "2i", 0.1639, 0.3967, 0.1108], ["C", "2i", 0.1943, 0.1387, 0.454], ["C", "2i", 0.2015, 0.5342, 0.1122], ["C", "2i", 0.2434, 0.1878, 0.5471], ["C", "2i", 0.2744, 0.1273, 0.15], ["C", "2i", 0.3108, 0.277, 0.1489], ["C", "2i", 0.3895, 0.5497, 0.1517], ["C", "2i", 0.4658, 0.5678, 0.8058], ["C", "2i", 0.4934, 0.2964, 0.1925], ["H", "2i", 0.0203, 0.3813, 0.079], ["H", "2i", 0.0898, 0.6287, 0.0833], ["H", "2i", 0.1366, 0.9613, 0.3153], ["H", "2i", 0.1334, 0.3298, 0.6778], ["H", "2i", 0.2281, 0.5651, 0.388], ["H", "2i", 0.1881, 0.1006, 0.9784], ["H", "2i", 0.3232, 0.6563, 0.5493], ["H", "2i", 0.3159, 0.0581, 0.4083], ["H", "2i", 0.3237, 0.5515, 0.7734], ["H", "2i", 0.4014, 0.1427, 0.5748], ["H", "2i", 0.3966, 0.7964, 0.7746], ["H", "2i", 0.4387, 0.0563, 0.1405], ["O", "2i", 0.0775, 0.8437, 0.6698], ["O", "2i", 0.1861, 0.0177, 0.8411], ["O", "2i", 0.3157, 0.7964, 0.1058], ["O", "2i", 0.3899, 0.2955, 0.8202], ["N", "2i", 0.1381, 0.1088, 0.0691], ["N", "2i", 0.441, 0.6932, 0.146]], "relaxed_in": "r²SCAN+rVV10", "starting_structure": "a measured one from the Crystallography Open Database"}, "ground_state": {"method": "r²SCAN+rVV10", "program": "dft", "energy_above_hull_meV_per_atom": 345, "band_gap_eV": 1.95, "magnetic_order": "none"}, "notes_on_the_results": {"notes": ["The conduction bands are as low at the zone-boundary point k = (0.5, 0, 0.5), to within 0.01 eV.", "Spin–orbit coupling doesn't change the gap in r²SCAN on this structure, and so is taken not to change HSE06's.", "The remaining notes are on the crystal's structure and ground state.", "Its volume ends 8% smaller than in the measured structure from which it began. The calculation leaves out thermal and zero-point expansion."]}, "run_times": {"this_property": ["HSE06 single point with band energies (66 atoms, 16 k-points, bands at 4 k-points): 72 s on 32 vCPUs (Intel Xeon).", "r²SCAN single point, 2 runs (66 atoms): 9 s (16 k-points) and 40 s (72 k-points) on 16 vCPUs (Intel Xeon).", "r²SCAN single point with band energies, 2 runs (66 atoms, 16 k-points): 27 s (bands at 38 k-points) and 56 s (bands at 82 k-points) on 16 vCPUs (Intel Xeon).", "r²SCAN+SOC single point with band energies (66 atoms, 16 k-points, with a search for the band edges over many further k-points): 52 s on 16 vCPUs (Intel Xeon).", "Together these used 87 vCPU-minutes.", "Of these, the runs added for a study of the band edges with spin–orbit coupling (methods run: r²SCAN, r²SCAN+SOC) used 49 vCPU-minutes.", "A calculation may also rest on runs that weren't added for it."]}}